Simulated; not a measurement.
{"formula": "Tl4PbTe3", "space_group": "I4/mcm", "property": "electronic permittivity and Born charges", "method": {"name": "HSE06 perturbation theory, with the ions held, on the structure from r²SCAN+rVV10", "program": "dft", "known_error": "In our tests of HSE06 on 19 crystals without moments, the electronic permittivity was typically 2% from the measured one, and at worst 35% too low."}, "notes": ["The structure's stability wasn't tested in HSE06.", "The remaining notes are on the crystal's structure and ground state.", "The ground state's two gaps alone don't show whether spin–orbit coupling has inverted the bands.", "Without spin–orbit coupling, the gap in r²SCAN+rVV10 of a compound of Pb, Bi or Po can be far wider than the real one, as it is in PbTe and Bi₂Te₃.", "With spin–orbit coupling a gap in r²SCAN+rVV10 is usually too narrow, unless the bands are inverted, so it needn't be nearer the real one than the gap without."], "caution": "Some of these results are doubtful; see the notes after them.", "structure": {"cell": {"a": 8.87, "c": 13.137}, "sites": [["Tl", "16l", 0.146, 0.646, 0.1605], ["Pb", "4c", 0, 0, 0], ["Te", "4a", 0, 0, 0.25], ["Te", "8h", 0.3356, 0.8356, 0]], "relaxed_in": "r²SCAN+rVV10", "starting_structure": "a measured one from the Crystallography Open Database"}, "values": {"electronic_permittivity": null, "refractive_index": null, "principal_refractive_indices": null, "birefringence": null, "reflectance_below_the_gap": null, "electronic_polarisability_Å3_per_formula_unit": null, "electronic_permittivity_tensor": null, "born_charges_e": null}, "ground_state": {"method": "r²SCAN+rVV10", "program": "dft", "energy_above_hull_meV_per_atom": 0, "magnetic_order": "none"}, "notes_on_the_results": {"notes": ["The numbers that follow are only as calculated, and are too unsure to count as results. The response to a field didn't converge with the k-points of our usual mesh, and no finer one was run.", "Electronic permittivity ε∞, with the ions held: 15.53 in the plane of a and b and 15.61 along c, with a mean of 15.55. Well below the gap and above the vibrations, the mean gives a refractive index of 3.944, and the birefringence is 0.010, with the higher index for a field along c.", "Born charges in e, as means over directions: Tl +2.42 (principal values +2.17, +2.25 and +2.84), Pb +5.07 (principal values +4.60, +4.60 and +6.02), Te1 −5.21 (principal values −6.99, −4.33 and −4.33), Te2 −4.77 (principal values −5.61, −4.84 and −3.86).", "Where the gap without exact exchange is narrow or closed, as it is here, HSE06's electronic permittivity can be far off.", "Spin–orbit coupling more than halves the gap in r²SCAN+rVV10, so these values, which leave it out, may be far off."]}, "run_times": {"this_property": ["HSE06 single point (16 atoms, 16 k-points): 21 s on 16 vCPUs (AMD EPYC).", "HSE06 DFPT permittivity and Born charges with their ground state (16 atoms, 16 k-points): 16 min on 32 vCPUs (Intel Xeon).", "Together these used 8.6 vCPU-hours."]}}